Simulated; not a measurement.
{"formula": "LiAmSiO4", "space_group": "P2_1/c", "property": "magnetic ground state among collinear orders", "method": {"name": "r²SCAN", "program": "dft", "known_error": "On compounds of Ce, Yb and the actinides in our tests, it told rightly whether a magnet has a net moment or is an antiferromagnet in 29 of 41, and gave moments to 30 of 43 that have no magnetic order."}, "notes": ["The moments are spins alone, and a site's is that within a sphere whose radius is about 0.4 of its atom's shortest bond.", "The values with spin–orbit coupling rest on a further run, with no atom moved and the spins started along c. All the others leave it out.", "Nearly all the compounds of Am from which the hull is built are copies of like elements' compounds, so a missing competing phase is likelier than usual.", "A partly filled 5f shell has several states in r²SCAN, and a calculation can end in one that is up to 0.1 eV per atom above the lowest, with another gap and another ranking of the magnetic orders. In our tests against measurement, r²SCAN bound trivalent americium too weakly, by about 0.8 eV for each Am atom, and tetravalent by 0.4. So it can make americium divalent where it really isn't.", "The moments on americium are the spins alone, without the orbital moment. In trivalent americium, the usual kind, the orbital moment cancels the spin, so americium may really have no moment.", "r²SCAN puts the filled 5f levels of americium too high and the empty ones too low, so the real gap may be much wider than r²SCAN's, as it was by 1.5 to 2 eV in our tests of three dioxides.", "The ground state's two gaps alone don't show whether spin–orbit coupling has inverted the bands.", "With spin–orbit coupling a gap in r²SCAN is usually too narrow, unless the bands are inverted, so it needn't be nearer the real one than the gap without."], "caution": "Some of these results are doubtful; see the notes after them.", "structure": {"cell": {"a": 5.542, "b": 6.289, "c": 11.079, "beta": 112.52}, "sites": [["Li", "4e", 0.0698, 0.1341, 0.4281], ["Am", "4e", 0.4482, 0.6231, 0.6485], ["Si", "4e", 0.0875, 0.6529, 0.3572], ["O", "4e", 0.1715, 0.6614, 0.9685], ["O", "4e", 0.2154, 0.065, 0.9417], ["O", "4e", 0.2276, 0.1406, 0.2204], ["O", "4e", 0.2271, 0.6611, 0.2507]], "relaxed_in": "r²SCAN", "starting_structure": "a guess, made by putting other elements into another crystal's structure, with its cell estimated from like compounds, by learned potentials and a fit to DFT's volumes"}, "values": {"magnetic_order": "antiferromagnetic", "kind_of_order_is_decided_in_this_method": true, "net_moment_μB_per_formula_unit": 0.0, "site_moments_μB": {"Am": [5.45, -5.45]}, "with_spin_orbit": {"sizes_of_spin_moments_μB": {"Am": 5.27}}, "without_it_on_the_same_k_points": {"sizes_of_spin_moments_μB": {"Am": 5.45}}, "list_of_orders": [{"order": "the ground state's order (spins opposed in all of the Am–Am pairs at 3.78 Å, none at 3.87 Å and none at 5.04 Å)", "energy_meV_per_magnetic_atom": -4.1}, {"order": "spins opposed in all of the Am–Am pairs at 3.78 Å, all at 3.87 Å and all at 5.04 Å", "energy_meV_per_magnetic_atom": -3.9}, {"order": "spins opposed in all of the Am–Am pairs at 3.78 Å, none at 3.87 Å and all at 5.04 Å", "energy_meV_per_magnetic_atom": -3.5}, {"order": "spins opposed in all of the Am–Am pairs at 3.78 Å, all at 3.87 Å and none at 5.04 Å", "energy_meV_per_magnetic_atom": -3.5}, {"order": "parallel spins", "energy_meV_per_magnetic_atom": 0}]}, "ground_state": {"method": "r²SCAN", "program": "dft", "energy_above_hull_meV_per_atom": 12}, "notes_on_the_results": {"notes": ["By their coarse meshes of k-points, the list's energies can be several meV off.", "Spins are opposed in all of the Am–Am pairs at 3.78 Å and in none at 3.87 Å. The spins form (001) layers 2.1 to 3.0 Å apart, two up and two down.", "This is the lowest state found from 13 collinear starts. The list's distances and energies, per Am, are from rougher runs with fewer k-points, on the structure relaxed from parallel spins. With the full k-points, and relaxed only where that promised a gain, this state lies 4.1 meV per Am below parallel spins. Relaxing this order promised next to no gain, so its structure is the one to which the parallel start relaxed. The list leaves out further states, from −2.0 up."]}}